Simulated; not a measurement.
{"property": "XPS core-level shifts at a defect", "host": "fluorite CaF₂", "formula": "CaF2", "space_group": "Fm-3m", "defect": "La on a site of Ca next to O on a site of F", "symbol": "La_Ca–O_F(0)", "charge": 0, "series": ["Core-level shifts of O in fluorite CaF₂", "Core-level shifts of the host's atoms around a guest on a site of Ca next to O on a site of F in fluorite CaF₂"], "method": "Every value is calculated by DFT, and not measured, in the plane-wave PAW program VASP 6.6.1. The cell has 120 sites, on a lattice from r²SCAN in our DFT code, with one mean-value k-point, a cutoff of 410 eV and the PAW files Ca_sv, F, La and O. The start is the lowest state of this charge in an earlier search of many sites, shapes and spins, in r²SCAN and HSE06. Its relaxation is in the meta-GGA r²SCAN, as a closed shell. That state's bonds, charges and core levels are used to choose at most three atoms, within 5.5 Å of the defect. On that structure, r²SCAN, the screened hybrid HSE06 and the GGA PBEsol give each one's binding energy as the difference of two total energies (ΔSCF), without and with a whole core hole. Its electron leaves the cell, the valence electrons relax, and the atoms and the other core electrons are held. The hole has no spin, and there is no spin–orbit coupling. Such an energy holds a constant of the PAW file, so only its shift is given, from a reference in the same supercell. Our own code aligns each cell with the perfect one by its far atoms' core levels, and takes out the potential of a charged defect's images, as Kumagai and Oba's point charges (Phys. Rev. B 89, 195205) in the crystal's calculated static permittivity. Bader charges are from critic2, with the smooth valence density summed in the whole density's basins, so they can differ from all-electron ones. The warm-ups start from neutral atoms' density, which in a charged cell draws a harmless warning from VASP's mixer (BRMIX).", "definitions": "A positive shift is to a higher binding energy. It's that between two peaks of one sample, with one Fermi level, in the limit of few defects. A defect that moves the Fermi level also moves all the peaks together, which isn't counted. A charged defect's own potential is counted, with no screening by free carriers or by a nearby defect of the other sign. The initial-state part is from the Kohn–Sham core level in the ground state, and the screening part is the rest, which is negative where the electrons screen the hole better than at the reference. The final state is the one that an SCF with a closed shell reached, and there are no satellites, widths or intensities. Few atoms lie beside a dilute defect, so a shift doesn't show that its peak could be seen. A small v is a vacancy.", "lab_check": "This method missed its lab check, whose mark was a mean miss of 25%. On 36 shifts of a host's atom with one or two known bonds changed, r²SCAN's mean miss was 0.63 eV, or 56% of the measured shifts' mean size (59% in HSE06 and 52% in PBEsol). Of the 34 that were measured at 0.3 eV or more, it gave 33 the right sign and 1 almost no shift, but it gave the smaller shift of Si–H in silicon the wrong sign. All are lines of O, C, Si, Ge or As, so no metal's line was checked, and none was measured at a lone defect in a bulk crystal. They are of the same bond at a surface, at an interface or in a film, where its strain, screening and charge differ. Our shift was too large in 13 of the 14 where our defect was charged (mostly O–H), and too small in 15 of the 22 where it was neutral. On 6 shifts between two forms of a guest, mostly in heavily doped or implanted samples, r²SCAN's mean miss was 2.55 eV (89%), with every sign right. Most of that miss is from two shifts in SiO₂ between forms of opposite charge, which it made about 2.5 times too large.", "known_error": "In our tests in r²SCAN, a cell about twice as large moved 35 shifts at 16 charged defects by a mean 0.02 eV (1.5% of their mean size) and at most 0.08, and 12 shifts at 6 neutral ones by a mean 0.04 eV (6%) and at most 0.15, at a deep defect in silicon. A cutoff of 600 eV with harder PAW files for the light elements moved 20 shifts by a mean 0.01 eV (0.7%). Like atoms' core levels in the perfect cells differ by up to 0.04 eV, and mostly by under 0.01, so a shift of under 0.1 eV means little. Searching 61 defects again, with three times the random moves, found a lower state at 7 of their 183 stable charges (4%).", "notes": ["La's own line isn't given, as charge that falls into its 4f shell splits that line."], "lines": [{"line": "O 1s", "atom": "O2", "which": "the defect's own O", "neighbours_in_r²SCAN": "1 La at 2.17 Å, 3 Ca at 2.31 Å and 3 F at 2.81 to 2.82 Å", "Bader_charge_in_r²SCAN_e": -1.39, "against": "the line of O_F(-1) in the same crystal", "shift_eV": {"r²SCAN": 1.39, "HSE06": 1.42, "PBEsol": 1.32}, "agreement_between_methods": "The three methods agree on the sign. They span 0.10 eV, or 7% of their mean size.", "parts_in_r²SCAN_eV": {"initial_state": 1.47, "screening": -0.08}, "alignment_and_images_included_in_r²SCAN_eV": 0.63, "reference_sites_in_r²SCAN": [{"neighbours": "4 Ca at 2.22 Å and 6 F at 2.83 Å", "Bader_charge_e": -1.44}]}, {"line": "Ca 2p", "atom": "Ca4", "which": "the Ca whose bonds the defect changes most, or one of several such, which is on or near a site of its own, 2.3 Å from the nearest part of the defect", "neighbours_in_r²SCAN": "1 O at 2.31 Å and 7 F at 2.36 to 2.42 Å", "Bader_charge_in_r²SCAN_e": 1.67, "against": "the line of Ca in the perfect crystal", "shift_eV": {"r²SCAN": -0.59, "HSE06": -0.6, "PBEsol": -0.56}, "agreement_between_methods": "The three methods agree on the sign. They span 0.04 eV, or 7% of their mean size.", "parts_in_r²SCAN_eV": {"initial_state": -0.32, "screening": -0.27}, "alignment_and_images_included_in_r²SCAN_eV": 0.15, "reference_sites_in_r²SCAN": [{"neighbours": "8 F at 2.35 Å", "Bader_charge_e": 1.69}]}, {"line": "F 1s", "atom": "F10", "which": "the F whose bonds the defect changes most, or one of several such, which is on or near a site of its own, 2.5 Å from the nearest part of the defect", "neighbours_in_r²SCAN": "3 Ca at 2.38 to 2.39 Å and 1 La at 2.45 Å", "Bader_charge_in_r²SCAN_e": -0.84, "against": "the line of F in the perfect crystal", "shift_eV": {"r²SCAN": 0.27, "HSE06": 0.29, "PBEsol": 0.25}, "agreement_between_methods": "The three methods agree on the sign. They span 0.04 eV, or 15% of their mean size.", "parts_in_r²SCAN_eV": {"initial_state": 0.42, "screening": -0.15}, "alignment_and_images_included_in_r²SCAN_eV": 0.15, "reference_sites_in_r²SCAN": [{"neighbours": "4 Ca at 2.35 Å", "Bader_charge_e": -0.85}]}], "structure_in_r²SCAN": {"shape": "One La lies on an 8-fold site of Ca, with 1 O at 2.17 Å and 7 F at 2.43 to 2.55 Å. One O lies on a 4-fold site of F, with 1 La at 2.17 Å, 3 Ca at 2.31 Å and 6 F at 2.81 to 2.84 Å. Those two atoms are 2.17 Å apart.", "largest_force_eV_per_Å": 0.01, "nearest_and_most_shifted_atoms": {"columns": "atom, x, y and z (Å from the defect's middle), Bader charge (e), and initial-state shift (eV; Ca 2p, F 1s and O 1s) from its own site in the perfect crystal, or for one of the defect's own atoms from its reference", "rows": ["La1 -0.628 0.628 -0.627 +2.26 –", "O2 0.628 -0.627 0.627 -1.39 +1.47", "Ca3 1.984 0.652 1.986 +1.67 -0.32", "Ca4 -0.652 -1.985 1.986 +1.67 -0.32", "Ca5 1.989 -1.985 -0.652 +1.67 -0.32", "F6 0.676 -0.672 -2.207 -0.83 +0.33", "F7 -2.210 -0.673 0.676 -0.83 +0.33", "F8 0.674 2.209 0.675 -0.83 +0.34", "F9 -2.092 -0.692 -2.087 -0.84 +0.41", "F10 -2.090 2.091 0.691 -0.84 +0.42", "F11 0.691 2.089 -2.093 -0.84 +0.41", "F12 -2.100 2.096 -2.099 -0.84 +0.26", "F13 0.650 -3.440 0.650 -0.85 -0.16", "F14 3.442 -0.650 0.647 -0.85 -0.16", "F15 0.646 -0.648 3.443 -0.85 -0.15", "F16 3.358 2.067 0.625 -0.85 -0.06"]}, "references": {"O_F(-1)": "One O lies on a 4-fold site of F, with 4 Ca at 2.22 Å and 6 F at 2.83 Å."}, "primitive_cell_Å": ["2.7193 -2.7193 0.0000", "-2.7193 0.0000 -2.7193", "2.7193 2.7193 0.0000"], "supercell_matrix": [[-4, -3, -1], [-2, 2, 1], [-2, -3, -4]], "nearest_image_Å": 12.8}, "run_times": ["r²SCAN relaxation in VASP, with core levels and a triplet's single point, 2 runs (120 atoms): 764 to 779 s each on 16 vCPUs (AMD EPYC, Intel Xeon).", "r²SCAN relaxation of the perfect cell in VASP, with core levels (120 atoms): 213 s on 16 vCPUs (AMD EPYC).", "r²SCAN single point in VASP, and its Bader charges in critic2, 3 runs (120 atoms): 172 to 226 s each on 16 vCPUs (AMD EPYC, Intel Xeon).", "r²SCAN single points without a core hole and with each, in VASP, from a semilocal warm-up, 4 runs (120 atoms): 387 to 807 s each on 16 vCPUs (AMD EPYC, Intel Xeon).", "HSE06 single point without a core hole, in VASP, from a semilocal warm-up, 3 runs (120 atoms): 807 to 981 s each on 16 vCPUs (AMD EPYC, Intel Xeon).", "HSE06 single point with a core hole, in VASP, from a semilocal warm-up, 6 runs (120 atoms): 547 to 2,056 s each on 16 vCPUs (AMD EPYC, Intel Xeon).", "PBEsol single points without a core hole and with each, in VASP, from a semilocal warm-up, 4 runs (120 atoms): 162 to 710 s each on 16 vCPUs (AMD EPYC, Intel Xeon).", "PBEsol single point without a core hole, in VASP, from a semilocal warm-up (120 atoms): 163 s on 16 vCPUs (AMD EPYC)."]}